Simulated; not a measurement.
{"formula": "Sc3AgO", "space_group": "Cmcm", "property": "relaxed structure and formation energy", "method": {"name": "r²SCAN", "program": "dft", "known_error": "On compounds other than oxides and halides in our tests, it missed measured formation enthalpies by 0.06 eV per atom and volumes by 1.6% on average. Its competing phases and elements may have used any of our builds. Put on one zero, their energies agreed within 0.13 meV per atom in nine of ten, but about one magnetic run in fifty ended in another state."}, "notes": ["A learned potential took the relaxation's first steps, and DFT finished it. No distortion of lower symmetry was looked for, except any that an order of spins or orbitals brings, so the crystal may be unstable against one.", "The hull is built from a list of measured and predicted phases of these elements, in the same method. Most of those were relaxed by a learned potential and then loosely by DFT, which in a few left the potential's cell as it was.", "In our tests the cohesive energies of 22 transition metals missed by 0.4 eV per atom on average, and a compound carries its elements' errors in proportion.", "The states at the Fermi level are averaged over about 0.1 eV.", "A label such as Sc1 counts that element's sites, in the structure's order.", "The formation energy is relative to hcp Sc (ferromagnetic in r²SCAN, unlike the real metal; the moments lower that metal by about 40 meV per Sc atom), fcc Ag and O₂ molecules."], "caution": "Some of these results are doubtful; see the notes after them.", "structure": {"cell": {"a": 3.331, "b": 11.837, "c": 8.744}, "sites": [["Sc", "4c", 0, 0.0467, 0.25], ["Sc", "8f", 0, 0.3771, 0.0538], ["Ag", "4c", 0, 0.7474, 0.25], ["O", "4a", 0, 0, 0]], "relaxed_in": "r²SCAN", "before_relaxation": {"source": "a calculated one from the Open Quantum Materials Database", "space_group": "Cmcm", "cell": {"a": 3.341, "b": 11.775, "c": 8.795}, "sites": [["Sc", "4c", 0, 0.0457, 0.25], ["Sc", "8f", 0, 0.3758, 0.0518], ["Ag", "4c", 0, 0.7472, 0.25], ["O", "4a", 0, 0, 0]]}}, "values": {"formation_energy_eV_per_atom": -1.403, "energy_above_hull_meV_per_atom": 72, "cohesive_energy_eV_per_atom": 4.96, "band_gap_eV": 0.0, "states_at_fermi_level_per_eV_per_atom": 0.82, "unenhanced_sommerfeld_coefficient_mJ_per_K2_per_mol_of_atoms": 1.94, "density_g_per_cm3": 4.99, "volume_Å3_per_atom": 17.24, "magnetic_order": "ferromagnetic", "kind_of_order_is_decided_in_this_method": false, "net_moment_μB_per_formula_unit": 0.33, "dimensions_of_bonding": 3, "is_polar": false, "nearest_neighbours_Å": {"Sc–O": 2.25, "Sc–Ag": 2.84}, "neighbours": {"Sc1": "2 O at 2.25 Å (152° apart), 2 Ag at 2.90 Å and 10 Sc (4 at 3.12, 4 at 3.26 and 2 at 3.33 Å)", "Sc2": "2 O at 2.26 Å (95° apart), 3 Ag (2 at 2.84 and 1 at 3.04 Å) and 10 Sc at 3.06 to 3.57 Å", "Ag": "8 Sc (4 at 2.84, 2 at 2.90 and 2 at 3.04 Å) and 2 Ag at 3.33 Å", "O": "6 Sc (2 at 2.25 and 4 at 2.26 Å) [OSc₆ octahedron, angles 85 to 95°]"}, "lowest_mixture_of_other_formulas": [{"formula": "Sc2Ag", "space_group": "Fd-3m", "share_of_atoms": 0.6, "formation_energy_eV_per_atom": -0.195, "structure_is_from": "Alexandria"}, {"formula": "Sc2O3", "space_group": "Ia-3", "share_of_atoms": 0.333, "formation_energy_eV_per_atom": -3.857, "structure_is_from": "the Materials Project"}, {"formula": "Sc", "share_of_atoms": 0.067}], "energy_above_that_mixture_meV_per_atom": -1}, "notes_on_the_results": {"notes": ["The crystal lies 72 meV per atom above another structure of this formula, one from OQMD in space group I4/mcm. That structure has a formation energy of −1.475 eV per atom and 16.9 Å³ per atom, and is listed with 10 atoms in its primitive cell. On its own mesh of k-points, that structure's gap is zero in r²SCAN.", "The magnetic order is undecided, since the lowest states are too close to rank with confidence. DFT often gives a metal weak moments that the real one lacks, so this one's may not be real."]}, "run_times": {"relaxation_and_ground_state": ["The learned potential PET-MAD, first guess at the structure, which DFT may not use (10 atoms): 9 s on 4 vCPUs (AMD EPYC).", "r²SCAN single point, 8 runs (10 atoms): from 12 s (180 k-points, light settings) to 1.8 min (180 k-points, spin-polarised, light settings) on 4 vCPUs (Intel Xeon), summing to 5.8 min.", "r²SCAN single point, 4 runs (spin-polarised): from 10 s to 60 s (both of those: 20 atoms, 96 k-points, light settings) on 16 vCPUs, summing to 2.5 min.", "r²SCAN relaxation, 2 runs (10 atoms, 288 k-points, spin-polarised, 6 steps): 53 to 59 s each on 16 vCPUs (Intel Xeon).", "r²SCAN single point with band energies (10 atoms, 600 k-points, bands at 242 k-points, spin-polarised): 23 s on 16 vCPUs (AMD EPYC).", "Together these used 99 vCPU-minutes."]}}